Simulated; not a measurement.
{"formula": "Cs2Cd3Te4", "space_group": "Ibam", "property": "an insulator's quasiparticle gap, with spin–orbit coupling", "method": {"name": "G₀W₀ with spin–orbit coupling, starting from the crystal as relaxed in r²SCAN+rVV10", "program": "dft", "run_in": "G₀W₀ with spin–orbit coupling", "as_run": ["G₀W₀ from r²SCAN, by the DFT code, on the structure that r²SCAN+rVV10 relaxed in the DFT code, with the screening's full dependence on frequency and without phonons. Each band edge is then moved as spin–orbit coupling moves it in r²SCAN."], "by_quantity": ["band gap, least direct gap: G₀W₀ from r²SCAN, plus r²SCAN's shift by spin–orbit coupling"], "in_general": "One step of many-body perturbation theory corrects the band edges, usually r²SCAN's. With elements beyond Ni, each then moves as spin–orbit coupling moves it in r²SCAN. Excitons and phonons are left out. On 23 heavy-atom crystals it missed measured gaps by 0.2 eV on average and 0.9 at worst, mostly too wide. Beyond those, CsF's was 0.8 too narrow. Copper's filled d levels make gaps about 1 eV too narrow, probably partly because our basis is incomplete. The DFT code calculates the quasiparticle levels, and r²SCAN's with and without the coupling. Our own scripts extrapolate the first in plane waves and k-points, interpolate them onto the crystal's denser bands, and add the coupling's effect.", "caveats": ["No parameter was fitted to measurement, but r²SCAN is G₀W₀'s usual start here because it came nearest to measured gaps in tests, which may have included this crystal."]}, "notes": ["G₀W₀ from r²SCAN, by the DFT code, on the structure that r²SCAN+rVV10 relaxed in the DFT code, with the screening's full dependence on frequency and without phonons. Each band edge is then moved as spin–orbit coupling moves it in r²SCAN."], "values": {"band_gap_by_G₀W₀_plus_r²SCAN's_shift_by_spin–orbit_coupling_in_eV": 2.76, "least_direct_gap_by_G₀W₀_plus_r²SCAN's_shift_by_spin–orbit_coupling_in_eV": 2.76, "excess_of_the_least_direct_gap_over_the_band_gap_by_G₀W₀_plus_r²SCAN's_shift_by_spin–orbit_coupling_in_eV": 0}, "structure": {"cell": {"a": 6.716, "b": 13.124, "c": 15.493}, "sites": [["Cs", "8j", 0.2309, 0.3779, 0], ["Cd", "4a", 0, 0, 0.25], ["Cd", "8g", 0, 0.2719, 0.25], ["Te", "16k", 0.2267, 0.8699, 0.3595]], "relaxed_in": "r²SCAN+rVV10", "starting_structure": "a measured one from the Crystallography Open Database"}, "notes_on_the_results": {"notes": ["Band gap in G₀W₀, with spin–orbit coupling: 2.76 eV, direct, at Γ. Without the coupling the band gap is 2.98 eV. The steps and the error that follow are of that gap.", "In r²SCAN without rVV10, G₀W₀'s two edge states lie 2.22 eV apart. With bare exact exchange in place of r²SCAN's exchange and correlation they would lie 7.7 eV apart, so screening takes back 4.7 eV. The quasiparticles' weights Z are 0.77 at the top and 0.81 at the bottom.", "Convergence: 9 k-points, with the screening and the empty bands cut off at 100 eV, give an unconverged 2.86 eV. Extrapolating the mesh, from 3 and 9 points, changes that by +0.03 eV. Extrapolating the basis, by runs with harder PAW files and cutoffs of up to 260 eV on a coarser mesh, and by a remainder that is fitted to higher cutoffs in small cells, changes it by +0.09 eV. The numerical error is about ±0.06 eV, mostly from the basis."], "on_the_method": {"caveats": ["The numerical error is about ±0.06 eV, mostly from the basis."], "uncertainty_of_the_calculation": {"band gap": "0.06 eV"}}}, "run_times": {"this_calculation": ["G₀W₀@r²SCAN quasiparticle energies with their ground state, 3 runs (18 atoms): from 27 s (3 k-points, 1,692 bands, 100 eV screening cutoff) to 2.1 min (1 k-point, 3,428 bands, 165 eV screening cutoff) on 16 vCPUs (Intel Xeon), summing to 3.5 min.", "G₀W₀@r²SCAN quasiparticle energies with their ground state, 2 runs (18 atoms, 1 k-point): 35 s (1,692 bands, 100 eV screening cutoff) and 1.7 min (1,810 bands, 105 eV screening cutoff) on 4 vCPUs (AMD EPYC).", "G₀W₀@r²SCAN quasiparticle energies with their ground state (18 atoms, 1 k-point, 6,642 bands, 260 eV screening cutoff): 3.9 min on 60 vCPUs (AMD EPYC).", "r²SCAN+rVV10 single point with band energies (18 atoms, 24 k-points, bands at 3 k-points): 16 s on 4 vCPUs (Intel Xeon).", "r²SCAN single point, 2 runs (18 atoms): 29 s (24 k-points) and 46 s (72 k-points) on 4 vCPUs (Intel Xeon).", "r²SCAN single point with band energies (18 atoms, 24 k-points, bands at 29 k-points): 10 s on 16 vCPUs (AMD EPYC).", "r²SCAN single point with band energies (18 atoms, 24 k-points, bands at 4 k-points): 19 s on 4 vCPUs (Intel Xeon).", "r²SCAN+SOC single point with band energies (18 atoms, 24 k-points, with a search for the band edges over many further k-points): 28 s on 16 vCPUs (AMD EPYC).", "Together these used 5.3 vCPU-hours."]}}